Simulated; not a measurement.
{"formula": "La2Au4Al3", "space_group": "Cmce", "property": "plasma frequency and Fermi velocity", "method": {"name": "r²SCAN", "program": "The DFT code and BoltzTraP2 26.3.1", "known_error": "In our tests on 28 metals, its plasma frequencies missed the measured ones by 13% in the median and were mostly too high, most of all in the magnets Fe and FeSn, at 1.7 and 2.6 times the measured."}, "notes": ["BoltzTraP2 interpolated the bands from 4707 irreducible k-points. The sums over the Fermi surface are at 300 K, without spin–orbit coupling. The plasma frequency is Drude's, unscreened. All electrons are taken to have one mean free path λ, which isn't calculated. Correlations that make electrons heavier are left out."], "structure": {"cell": {"a": 6.148, "b": 16.015, "c": 7.618}, "sites": [["La", "8f", 0, 0.1097, 0.4087], ["Au", "8e", 0.25, 0.441, 0.25], ["Au", "8f", 0, 0.1814, 0.0198], ["Al", "4a", 0, 0, 0], ["Al", "8e", 0.25, 0.2705, 0.25]], "relaxed_in": "r²SCAN", "starting_structure": "a calculated one from the Alexandria database"}, "values": {"plasma_frequency_eV": 2.77, "rms_fermi_velocity_1e5_m_per_s": 3.47, "resistivity_times_mean_free_path_1e-16_ohm_m2": 24.2, "lowest_plasma_frequency_eV": 2.56, "highest_plasma_frequency_eV": 3.01, "resistivity_times_mean_free_path_along_best_axis_1e-16_ohm_m2": 21.4, "resistivity_times_mean_free_path_along_worst_axis_1e-16_ohm_m2": 27.1}, "ground_state": {"method": "r²SCAN", "program": "dft", "energy_above_hull_meV_per_atom": 116, "magnetic_order": "none"}, "notes_on_the_results": {"notes": ["The plasma frequency is 3.01 eV along a, 2.73 along c and 2.56 along b, with a root mean square of 2.77. On their own k-mesh, these sums have 0.51 states per eV and atom at the Fermi level.", "The resistivity times λ is 21.4 × 10⁻¹⁶ Ω m² along a, 24.9 along c and 27.1 along b, with a harmonic mean of 24.2."]}, "run_times": {"this_property": ["r²SCAN single point with band energies, 16 runs (18 atoms, 120 k-points): from 24 s (bands at 50 k-points) to 2.1 min (bands at 942 k-points) on 16 vCPUs, summing to 20 min.", "BoltzTraP2, band interpolation and Boltzmann transport, 5 runs (18 atoms, 9 bands): from 2 s (116 irreducible k-points) to 16 s (1,717 irreducible k-points) on 4 vCPUs (Intel Xeon), summing to 31 s.", "BoltzTraP2, band interpolation and Boltzmann transport (18 atoms, 9 bands, 4,707 irreducible k-points): 76 s on 32 vCPUs (Intel Xeon).", "Together these used 5.9 vCPU-hours."]}}